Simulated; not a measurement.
{"formula": "Na2ZnCl4", "space_group": "Pnma", "property": "orbital make-up of the electronic states", "method": {"name": "r²SCAN, with Löwdin's projections of the states", "program": "our DFT code", "known_error": "In our tests on 61 crystals, our DFT code and VASP agreed within 0.05 eV on a centre and 1 point on a share nine times in ten, but another choice of orbitals often changes a share by 10 to 60% of itself, and typically moves a centre by 0.1 eV, or by 0.3 for an early metal's d and 0.7 for a metal's p."}, "notes": ["Our DFT code projects the states on free atoms' orbitals, made orthogonal by Löwdin's method, and our own script averages over energy, so counts and shares are approximate.", "A shell's centre is the mean energy of the middle 80% of its filled states, over all its element's atoms, and its marks are the means around their 10% and 90% points. Its count includes its share of the bonds, so a formally empty shell has one too.", "In our tests against measurement (in arXiv:1505.05245 and arXiv:2007.11150), r²SCAN put the d states of Zn and Cd 1.6 to 3.2 eV too high.", "Energies are from the valence-band top, and states are counted down to −17 eV. A shell may have gaps between its marks, so its centre is a mean and needn't be a level. Weight in a distant band can pull a mark far out, and the centre too.", "The shares of the highest filled and the lowest empty state are means over any states that are degenerate with them. Those within 0.3 eV can differ, since a flatter band nearby can outweigh that state.", "The remaining notes are on the crystal's structure and ground state.", "The gap of a halide in r²SCAN is typically 25 to 35% too narrow, by our tests."], "caution": "Some of these results are doubtful; see the notes after them.", "values": {"filled_shells": {"Zn 3d": {"electrons_per_atom": 10.0, "centre_eV": -4.57, "lower_mark_eV": -4.7, "upper_mark_eV": -3.3}, "Cl 3p": {"electrons_per_atom": 5.7, "centre_eV": -1.01, "lower_mark_eV": -2.8, "upper_mark_eV": -0.3}}, "shares_within_0.3_eV_of_the_valence_band_top_percent": {"Cl 3p": 94, "Zn 3d": 5, "the rest": 1}, "shares_within_0.3_eV_of_the_conduction_band_bottom_percent": {"Cl 3p": 10, "the rest": 90}, "shares_of_the_highest_filled_state_percent": {"Cl 3p": 94, "Zn 3d": 5}, "shares_of_the_lowest_empty_state_percent": {"Cl 3p": 7, "the rest": 93}}, "structure": {"cell": {"a": 13.672, "b": 8.025, "c": 6.385}, "sites": [["Na", "4a", 0, 0, 0], ["Na", "4c", 0.23, 0.25, 0.4912], ["Zn", "4c", 0.4085, 0.25, 0.9116], ["Cl", "4c", 0.0623, 0.25, 0.7322], ["Cl", "4c", 0.4085, 0.25, 0.2626], ["Cl", "8d", 0.1656, 0.5255, 0.2595]], "relaxed_in": "r²SCAN", "starting_structure": "a calculated one from the Materials Project"}, "ground_state": {"method": "r²SCAN", "program": "our DFT code", "energy_above_hull_meV_per_atom": 0, "magnetic_order": "none"}, "notes_on_the_results": {"notes": ["The rest of the states lies in shells that aren't named, such as most elements' outer s, or in no orbital, as between the atoms. At the conduction-band bottom it is so large that the named shells are a poor description. Most metals' empty p shells aren't projected on, so their neighbours' counts and shares take in part of that weight.", "The remaining notes are on the crystal's structure and ground state.", "Only estimates put some other structures of this formula higher, so one may still be lower. They rest partly on a stored DFT result in ABINIT's r²SCAN, shifted by a fit to the scale of our DFT code's r²SCAN, and partly on structures that a learned potential relaxed, and DFT didn't."]}, "run_times": {"this_property": ["Our DFT code, r²SCAN single point with density of states (28 atoms, 36 k-points, 252-point k-mesh for the density of states): 48 s on 16 vCPUs (AMD EPYC)."]}}